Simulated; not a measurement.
{"material": "amorphous SiO₂/largely crystalline HfO₂ with an oxide layer of Sr, at 3.6×10¹⁴ cations/cm²", "family": "thinner and thicker dipole layers between amorphous silica and largely crystalline hafnia", "design": {"dopant": "Sr", "codopant": null, "share": 50, "cations": 4}, "added_cations_1e14_per_cm2": {"Sr": 3.63}, "method": "Learned potentials made this structure. NEP89 quenched the two films, and PET-MAD relaxed them, and then, with every mass set to 25 u, melted the middle of the stack at 5000 K, held it at 3200 K for 4.5 ps, cooled it to 1400 K in 9 ps and then to 100 K, and relaxed it. r²SCAN at 500 eV (PAW, Γ point, dipole correction) then relaxed it for up to 12 steps, towards 0.12 eV/Å. Atoms tagged 0 stayed where the potentials put them, and those tagged 2 moved as one body. The undoped stacks' and crystalline oxides' values were calculated beforehand in the DFT code, with the same PAW files. A threshold shift is the vacuum step of a blank, which is the same stack with a layer of HfO₂, less this stack's. The blank's layer has as many cations as this one. What HSE06 adds to the blank is taken from a blank with eight. No cell was tested for whether bonds still join the silica to the hafnia.", "check_against_measurements": "At this dose the method failed its check. With La, Al and Y, mean shifts from the blank were 0.165 V off, where predicting no shift gives 0.166, though the three came out in the measured order. From the stack with no layer, which wasn't the check's zero, they were 0.05 V off. The measured values were interpolated or scaled from other doses, and the other elements and quantities are unchecked at this one. Measured with Sr alone, in other stacks: the most negative of five caps of unknown dose (Kirsch et al., Applied Physics Letters, 2008), whose shifts were 0.25 to 0.6 V in size (Sivasubramani et al., VLSI Symposium 2007).", "limits": "There is no silicon channel, gate metal or fixed charge, and the layer was put at the interface by hand. The potentials have no explicit long-range electrostatics. PET-MAD's energies favour large dipoles more than r²SCAN's do, so it probably exaggerates differences between layers. The slab's free faces can set its gap. The melt's height is fixed by an assumed volume for each oxide, which the added thickness mostly repeats.", "note": "This is one small glass. Its step scatters from glass to glass by 0.6 to 1.2 V, depending on the layer, so only the mean of many is a prediction. A state's shares are as the DFT code divides it among the atoms, and another division would give other shares.", "zero_of_the_shifts": "The blank only adds HfO₂ to HfO₂, which should shift nothing, yet its vacuum step lies 0.21 ± 0.05 V from that of the stack with no layer, for an unknown cause. So the zero of these shifts is unsure by about that much, and those from the blank were mostly more negative than the measured ones.", "threshold_shift_of_all_cells_V": {"mean": -0.639, "standard_error": 0.076, "cells": 128, "mean_from_the_stack_with_no_layer": -0.425}, "r2SCAN": {"vacuum_step_hafnia_less_silica_eV": -0.474, "slab_gap_eV": 4.367, "highest_filled_state_shares": {"O": 0.95, "Si": 0.0, "Hf": 0.04, "Sr": 0.0}, "lowest_empty_state_shares": {"O": 0.63, "Si": 0.24, "Hf": 0.07, "Sr": 0.06}, "threshold_shift_V": -0.839, "largest_force_left_eV_per_angstrom": 0.097, "dopants": {"Sr": {"effective_coordination_number": 5.5, "oxygen_bond_angstrom": 2.535, "share_of_its_oxygens_on_Si": 0.73, "share_of_its_oxygens_on_Hf": 0.64}}, "Si_O_Si_bridges": 40, "oxygens_on_one_Si": 16, "O_O_bonds": 0}, "structure_from_the_learned_potentials": {"cell_angstrom": [10.5, 10.5, 27.0], "elements": "O Si O Si O O O Si Si Si Si O O O O O O O Si O O O O O O O O Si Si O O O Si Si Si Si O O O O O Si O Si Si O O Si O O O Si Si Si O O Si O O O O O O O O O O Si Si O O Si O O O O Hf O Hf O Hf O O O O O O O Hf O O O O Hf O Hf Hf Hf Hf Hf O O O O O O O O Hf Hf O O O O O O O O Hf Hf O O Hf O Hf O O Hf O Hf O Hf O O Hf O Hf O Hf Hf O Hf O O O Sr O Sr O O Sr Sr", "tags": "11100011011101111000110011011101001011001111000111100000000100000100000112211211111112122112122122112222121111211122211212222222211211212212112211111111", "positions_angstrom": [[2.391, 7.485, 14.228], [1.506, 2.547, 11.611], [6.206, 2.842, 9.451], [8.991, 2.382, 6.163], [5.299, 9.043, 7.062], [9.316, 6.219, 5.077], [5.476, 1.297, 16.183], [9.112, 4.597, 14.293], [4.609, 7.704, 7.645], [0.691, 5.084, 10.075], [4.479, 1.44, 14.846], [1.918, 9.493, 9.545], [9.418, 9.768, 7.424], [0.59, 3.912, 11.262], [7.068, 5.371, 9.525], [1.364, 6.63, 10.002], [4.402, 4.975, 9.414], [3.86, 3.095, 7.95], [1.38, 1.75, 6.522], [6.755, 5.609, 5.069], [2.861, 2.974, 12.376], [4.692, 7.837, 9.287], [10.026, 8.776, 5.076], [5.055, 3.831, 5.81], [5.679, 4.456, 11.595], [8.257, 1.279, 10.062], [8.08, 2.36, 7.517], [5.168, 8.34, 10.816], [2.655, 7.338, 12.616], [2.726, 5.752, 12.38], [10.437, 7.407, 7.274], [8.196, 4.928, 13.013], [5.292, 5.45, 5.743], [2.692, 6.386, 6.094], [2.428, 0.532, 9.15], [8.342, 5.941, 8.702], [6.472, 7.479, 11.345], [9.696, 5.416, 9.494], [0.071, 2.704, 6.435], [8.96, 0.892, 5.458], [1.788, 4.206, 9.272], [1.175, 8.24, 10.31], [2.487, 4.368, 15.104], [10.028, 1.535, 13.827], [9.948, 10.167, 5.926], [8.339, 5.241, 7.262], [8.464, 3.611, 5.244], [7.355, 1.707, 8.848], [0.446, 1.258, 15.197], [0.564, 1.575, 12.51], [5.642, 9.865, 10.936], [4.161, 2.634, 6.428], [5.199, 0.071, 7.577], [8.218, 5.172, 5.643], [0.951, 0.298, 5.924], [2.693, 2.35, 5.756], [10.4, 7.28, 5.644], [2.547, 5.174, 7.187], [3.906, 0.121, 8.555], [10.13, 8.599, 9.812], [8.208, 7.57, 8.543], [5.4, 6.366, 7.11], [3.919, 6.022, 5.06], [6.625, 0.3, 8.284], [1.715, 1.569, 8.085], [2.279, 1.457, 10.51], [4.995, 1.237, 6.451], [9.597, 8.398, 8.274], [3.162, 4.442, 8.515], [3.12, 7.67, 6.988], [1.366, 6.71, 5.242], [5.851, 4.389, 9.973], [8.116, 1.474, 16.215], [1.82, 9.857, 21.936], [1.821, 6.359, 21.94], [8.227, 3.166, 18.11], [4.121, 1.015, 17.779], [1.818, 2.856, 21.937], [1.351, 6.224, 15.612], [7.322, 7.214, 14.33], [6.636, 6.063, 12.748], [5.508, 8.048, 16.241], [8.392, 9.604, 17.24], [5.482, 2.749, 18.293], [4.665, 0.187, 13.896], [4.225, 4.609, 19.927], [3.057, 1.46, 15.674], [9.475, 4.615, 19.926], [2.971, 8.108, 21.512], [10.295, 5.689, 14.445], [2.964, 2.992, 17.697], [9.478, 8.107, 19.927], [3.088, 9.78, 17.312], [2.967, 1.107, 21.509], [6.746, 1.11, 20.123], [3.719, 4.428, 13.543], [0.385, 9.857, 20.407], [5.636, 6.359, 20.411], [6.853, 2.925, 16.716], [9.693, 8.194, 17.746], [9.472, 1.114, 19.924], [1.5, 4.609, 20.122], [9.511, 9.861, 21.875], [9.509, 2.861, 21.877], [5.222, 5.695, 14.089], [9.513, 6.359, 21.882], [0.314, 2.275, 17.897], [0.055, 6.364, 18.39], [4.283, 8.19, 17.777], [4.094, 4.759, 17.797], [6.75, 4.61, 20.121], [0.153, 9.926, 18.313], [5.568, 4.596, 16.442], [0.463, 7.925, 16.21], [4.221, 1.108, 19.927], [7.072, 6.358, 21.94], [4.262, 9.86, 21.884], [8.14, 4.514, 15.703], [6.563, 6.395, 15.96], [8.217, 1.109, 21.508], [4.907, 2.797, 14.086], [4.262, 6.356, 21.88], [8.221, 8.108, 21.511], [1.505, 8.108, 20.121], [2.968, 4.606, 21.511], [7.069, 2.861, 21.938], [6.752, 8.107, 20.123], [5.632, 2.86, 20.41], [7.071, 9.857, 21.937], [9.269, 0.957, 17.794], [5.339, 6.372, 18.335], [5.633, 9.858, 20.412], [5.367, 9.924, 18.341], [8.187, 6.586, 17.282], [0.382, 2.859, 20.408], [0.43, 4.549, 16.629], [8.219, 4.609, 21.51], [1.496, 1.108, 20.12], [1.461, 2.802, 16.32], [0.384, 6.36, 20.411], [8.897, 0.434, 13.517], [9.284, 4.9, 17.735], [4.227, 8.114, 19.93], [4.259, 2.858, 21.879], [1.416, 8.253, 11.916], [7.09, 9.906, 15.223], [9.651, 3.094, 14.092], [4.854, 1.478, 11.723], [3.959, 8.013, 11.898], [2.989, 6.358, 17.134], [1.89, 9.737, 15.196], [8.176, 9.874, 11.322]]}, "structure_after_r2SCAN": {"cell_angstrom": [10.5, 10.5, 27.0], "elements": "O Si O Si O O O Si Si Si Si O O O O O O O Si O O O O O O O O Si Si O O O Si Si Si Si O O O O O Si O Si Si O O Si O O O Si Si Si O O Si O O O O O O O O O O Si Si O O Si O O O O Hf O Hf O Hf O O O O O O O Hf O O O O Hf O Hf Hf Hf Hf Hf O O O O O O O O Hf Hf O O O O O O O O Hf Hf O O Hf O Hf O O Hf O Hf O Hf O O Hf O Hf O Hf Hf O Hf O O O Sr O Sr O O Sr Sr", "tags": "11100011011101111000110011011101001011001111000111100000000100000100000112211211111112122112122122112222121111211122211212222222211211212212112211111111", "positions_angstrom": [[2.575, 7.57, 14.083], [1.569, 2.552, 11.591], [6.202, 2.872, 9.375], [8.991, 2.382, 6.163], [5.299, 9.043, 7.062], [9.316, 6.219, 5.077], [5.466, 1.304, 15.641], [9.262, 4.76, 13.842], [4.609, 7.704, 7.645], [0.675, 5.06, 10.078], [4.437, 1.538, 14.369], [1.888, 9.47, 9.422], [9.418, 9.768, 7.424], [0.567, 3.854, 11.233], [7.064, 5.401, 9.518], [1.321, 6.619, 9.981], [4.414, 5.008, 9.356], [3.86, 3.095, 7.95], [1.38, 1.75, 6.522], [6.755, 5.609, 5.069], [2.942, 3.098, 12.2], [4.663, 7.853, 9.26], [10.026, 8.776, 5.076], [5.055, 3.831, 5.81], [5.66, 4.496, 11.513], [8.26, 1.329, 10.05], [8.08, 2.36, 7.517], [5.248, 8.44, 10.7], [2.811, 7.398, 12.495], [2.825, 5.828, 12.186], [10.437, 7.407, 7.274], [8.391, 5.079, 12.52], [5.292, 5.45, 5.743], [2.692, 6.386, 6.094], [2.412, 0.509, 9.123], [8.342, 5.941, 8.702], [6.631, 7.642, 11.085], [9.687, 5.392, 9.478], [0.071, 2.704, 6.435], [8.96, 0.892, 5.458], [1.797, 4.204, 9.277], [1.192, 8.231, 10.253], [2.799, 4.568, 15.016], [9.987, 1.616, 13.708], [9.948, 10.167, 5.926], [8.339, 5.241, 7.262], [8.464, 3.611, 5.244], [7.359, 1.715, 8.831], [0.23, 1.354, 15.217], [0.797, 1.556, 12.635], [5.688, 9.965, 10.776], [4.161, 2.634, 6.428], [5.199, 0.071, 7.577], [8.218, 5.172, 5.643], [0.951, 0.298, 5.924], [2.693, 2.35, 5.756], [10.4, 7.28, 5.644], [2.547, 5.174, 7.187], [3.906, 0.121, 8.555], [10.13, 8.599, 9.808], [8.208, 7.57, 8.543], [5.4, 6.366, 7.11], [3.919, 6.022, 5.06], [6.625, 0.3, 8.284], [1.715, 1.569, 8.085], [2.269, 1.412, 10.491], [4.995, 1.237, 6.451], [9.597, 8.398, 8.274], [3.162, 4.442, 8.515], [3.12, 7.67, 6.988], [1.366, 6.71, 5.242], [5.849, 4.411, 9.911], [8.109, 1.592, 15.561], [1.921, 9.995, 21.3], [1.922, 6.497, 21.304], [8.279, 3.247, 17.469], [4.154, 1.106, 17.243], [1.919, 2.994, 21.3], [1.33, 6.447, 15.401], [7.469, 7.362, 13.953], [6.804, 6.207, 12.446], [5.505, 8.198, 15.663], [8.403, 9.816, 16.753], [5.555, 2.844, 17.672], [4.398, 0.297, 13.39], [4.326, 4.747, 19.29], [3.009, 1.68, 15.159], [9.576, 4.753, 19.289], [3.072, 8.246, 20.875], [10.472, 5.822, 13.965], [3.021, 3.081, 17.334], [9.579, 8.245, 19.291], [3.102, 9.923, 16.696], [3.068, 1.245, 20.872], [6.847, 1.248, 19.487], [3.916, 4.559, 13.32], [0.486, 9.995, 19.77], [5.737, 6.497, 19.774], [6.868, 3.02, 16.11], [9.696, 8.385, 17.167], [9.573, 1.252, 19.288], [1.601, 4.747, 19.486], [9.612, 9.999, 21.238], [9.61, 2.999, 21.24], [5.356, 5.902, 13.76], [9.614, 6.497, 21.246], [0.376, 2.616, 17.574], [0.218, 6.527, 17.653], [4.262, 8.332, 17.181], [4.1, 4.883, 17.18], [6.851, 4.748, 19.484], [0.24, 10.085, 17.675], [5.617, 4.694, 15.9], [0.394, 8.192, 15.572], [4.322, 1.246, 19.29], [7.173, 6.496, 21.303], [4.363, 9.998, 21.248], [8.209, 4.708, 15.186], [6.575, 6.533, 15.585], [8.318, 1.247, 20.872], [5.079, 2.868, 13.706], [4.363, 6.494, 21.243], [8.322, 8.246, 20.874], [1.606, 8.246, 19.484], [3.069, 4.744, 20.874], [7.17, 2.999, 21.301], [6.853, 8.245, 19.486], [5.733, 2.998, 19.774], [7.172, 9.995, 21.301], [9.423, 1.148, 17.081], [5.447, 6.498, 17.656], [5.734, 9.996, 19.775], [5.407, 10.043, 17.725], [8.232, 6.728, 16.846], [0.483, 2.997, 19.771], [0.431, 4.642, 16.069], [8.32, 4.747, 20.874], [1.597, 1.246, 19.483], [1.553, 2.984, 15.992], [0.485, 6.498, 19.774], [8.984, 0.464, 13.241], [9.312, 5.009, 17.192], [4.328, 8.252, 19.293], [4.36, 2.996, 21.242], [1.572, 8.336, 11.819], [7.053, 9.969, 14.816], [9.719, 3.203, 13.739], [4.85, 1.595, 11.362], [4.136, 8.069, 11.837], [2.991, 6.589, 16.798], [1.892, 9.94, 14.543], [8.193, 9.85, 11.202]]}, "run_times": ["melt and quench of 2 cells with the learned potential PET-MAD, 64 runs (152 atoms): 2,214 to 6,472 s each on 4 vCPUs (AMD EPYC, Intel Xeon).", "r²SCAN relaxation, 128 runs (152 atoms): 79 to 532 s each on 16 vCPUs (AMD EPYC, Intel Xeon).", "HSE06 single point, 4 runs (152 atoms): 392 to 471 s each on 16 vCPUs (AMD EPYC)."]}